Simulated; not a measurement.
{"formula": "Cu2CdSiTe4", "space_group": "I-42m", "property": "vacancy", "of": {"defect": "Si vacancy", "ends_as": "Cu on Si's site, 4.2 Å from a vacancy of Cu", "charge": 0}, "method": {"name": "r²SCAN+rVV10 supercell, relaxed in a fixed cell", "program": "dft", "known_error": "In 25 pure metals the vacancy's energy was 0.3 eV from the measured one on average and up to 1.1 eV off, and five vacancies other than O's in compounds with a gap were 0.2 to 1.1 eV too low; no alloy or metallic compound was checked, and of magnetic compounds only two oxides, whose O vacancies were 0.3 and 0.9 eV too high."}, "notes": ["It is in a supercell of 64 atoms that repeats every 12.2 Å.", "In the compound the chemical potential of Si is at most its element's, and wherever it is lower, the vacancy costs less by as much.", "This functional tends to spread holes that may really be localised, with a distortion and a deep level, and no starting structure was made to localise a single one.", "Only the neutral defect was calculated, though in a crystal with a gap a charged one may cost less.", "The values leave out spin–orbit coupling.", "The remaining notes are on the crystal's structure and ground state.", "r²SCAN+rVV10 puts Cu's and Ag's filled d levels too high, so such a compound's gap is typically 0.6 to 1.1 eV too narrow, and can close.", "With spin–orbit coupling a gap in r²SCAN+rVV10 is usually too narrow, so it needn't be nearer the real one than the gap without."], "caution": "Some of these results are doubtful; see the notes after them.", "structure": {"cell": {"a": 6.116, "c": 11.785}, "sites": [["Cu", "4d", 0, 0.5, 0.25], ["Cd", "2a", 0, 0, 0], ["Si", "2b", 0, 0, 0.5], ["Te", "8i", 0.2299, 0.2299, 0.3652]], "relaxed_in": "r²SCAN+rVV10", "starting_structure": "a calculated one from the Materials Project"}, "values": {"formation_energy_with_its_atom_put_in_its_element_eV": 1.13, "the_same_with_no_atom_moved_eV": 2.2, "element_as": "Si (space group Fd-3m)", "change_of_net_moment_muB": 0.0}, "ground_state": {"method": "r²SCAN+rVV10", "program": "dft", "energy_above_hull_meV_per_atom": 8, "magnetic_order": "none"}, "notes_on_the_results": {"notes": ["The energy with no atom moved is rough, since it adds the gain by relaxing as found on the relaxation's coarser k-points.", "Relaxing moves the nearest atoms: 4 Te by 0.01 Å inwards on average. One Cu atom moves into the empty site and leaves its own, so the defect is an antisite, 4.2 Å from a vacancy of Cu. The distances that shorten by 0.4 Å or more, to under 3.6 Å, are 1 Cu–Te from 6.52 to 2.53 Å, 1 Cu–Te from 4.87 to 2.54 Å and 1 Cu–Te from 5.03 to 2.54 Å.", "The crystal's gap in r²SCAN+rVV10 is 0.75 eV, and the vacancy leaves 4.0 holes in the valence band or near it. Electrons or holes crowd the band of so small a cell, and an estimate of that, 0.12 eV, has been taken off the energy. Even so, the vacancy's energy can lie 0.5 eV from a lone one's.", "A learned potential (PET-OMat) gave DFT its first guess, and found no other low minimum by pushing the atoms around this vacancy. Four further starting structures for DFT had a new bond or two between the vacancy's anions. Those gave no clearly lower form. The potential also relaxed nearby atoms of other elements into the empty site. Only its lowest result was a further starting structure for DFT, with one Cu moved in from 4.2 Å away. That led to the lowest form. No run began with a new bond between the anions around the site that the Cu left, which might lower the form with the moved Cu. A form with the site still empty could persist behind a barrier, which wasn't calculated. Such a search can miss a still lower form. Also relaxed: the same site from its first guess, 0.67 eV higher (its largest move is Te's 0.19 Å)."]}, "run_times": {"this_property": ["The learned potential PET-OMat, relaxations of a supercell with a vacancy (63 atoms, 1 defect position): 38 s on 16 vCPUs (AMD EPYC).", "r²SCAN+rVV10 relaxation in a fixed cell, 7 runs (9 k-points): from 58 s (63 atoms, 5 steps) to 2.6 min (63 atoms, 10 steps) on 16 vCPUs, summing to 12 min.", "r²SCAN+rVV10 single point, 16 runs (63 atoms): from 32 s (9 k-points) to 5.8 min (3×3×3 k-mesh) on 16 vCPUs, summing to 31 min.", "r²SCAN+rVV10 single point, 2 runs: 16 s (8 atoms, 72 k-points) and 3.8 min (63 atoms, 9 k-points, spin-polarised) on 4 vCPUs (Intel Xeon).", "Together these used 12 vCPU-hours.", "Its runs, timed or not, include those on the perfect crystal, but not any shared ones behind its element's energy.", "Besides those, the learned potential PET-OMat, relaxations with an atom of another element moved into the empty site: 3 min on 16 vCPUs (Intel Xeon), for 64 vacancies at once."]}}